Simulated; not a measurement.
{"formula": "La8SnBi4Te3", "space_group": "R-3m", "property": "Mössbauer parameters", "of": {"nucleus": "119Sn"}, "method": {"name": "r²SCAN+rVV10", "program": "dft", "known_error": "In our tests its isomer shifts missed 27 measured ones by 0.12 mm/s on average, and its splittings were typically a quarter off, and too large for tin(II)."}, "notes": ["The parameters are for atoms at rest. Velocities are for the γ ray of 23.87 keV. The splitting has the sign of eQVzz, for the excited level's tabulated quadrupole moment Q of −132 mb (Stone, IAEA, INDC(NDS)-0833, 2021).", "The isomer shift is against CaSnO₃ or SnO₂, from the density at the nucleus by a straight line that is fitted to the measured shifts of 27 sites. How well it ranks similar crystals hasn't been tested.", "Spin–orbit coupling is left out, which can move the gradients at and beside Sn, Bi and Te. In our tests it moved some heavy elements' by next to nothing, and Bi's in Bi₂Se₃ by over half."], "values": {"sites": {"Sn": {"isomer_shift_mm_per_s": 1.97, "quadrupole_splitting_mm_per_s": 0.11, "Vzz_1e21_V_per_m2": -1.37, "asymmetry": 0, "Vzz_axis": "along c"}}}, "structure": {"cell": {"a": 9.286, "c": 22.716}, "sites": [["La", "6c", 0, 0, 0.2486], ["La", "18h", 0.164, 0.836, 0.0829], ["Sn", "3a", 0, 0, 0], ["Bi", "3b", 0, 0, 0.5], ["Bi", "9d", 0.5, 0, 0.5], ["Te", "9e", 0.5, 0, 0]], "relaxed_in": "r²SCAN+rVV10", "starting_structure": "a calculated one from the Alexandria database"}, "ground_state": {"method": "r²SCAN+rVV10", "program": "dft", "energy_above_hull_meV_per_atom": 7, "magnetic_order": "none"}, "notes_on_the_results": {"notes": ["By Löwdin's projections, Sn's valence shell holds 1.41 s and 3.27 p electrons, of which the p orbital along the axis of Vzz holds 1.09 electrons, and the two across it 1.09 each on average. These counts move charge from anions to cations, so they compare only between sites with like neighbours, and to about 0.03 electron. In our tests an imbalance of under 0.2 electron followed the gradient poorly. In a few test crystals an s electron was worth about +3.6 mm/s of shift, and a p electron −0.4."]}, "run_times": {"this_property": ["r²SCAN+rVV10 single point with electric field gradients, 2 runs (16 atoms): 19 s (196 k-points) and 26 s (7×7×7 k-mesh) on 16 vCPUs (AMD EPYC).", "r²SCAN+rVV10 single point (16 atoms, 7×7×7 k-mesh): 38 s on 16 vCPUs (AMD EPYC).", "Together these used 22 vCPU-minutes."]}}